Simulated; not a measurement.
{"material": "P4₂/mnm MoO₂(100) on P4/mcc TaTe₄(100)", "family": "joints between two conductors", "design": {"substrate": "TaTe4", "film": "MoO2 P4_2/mnm", "fit": 1}, "method": "One abrupt interface between two stoichiometric slabs in vacuum, at 0 K, with the film strained to the substrate. Indices are on the axes of each space group's standard setting. Each crystal was relaxed beforehand in r²SCAN+rVV10 in VASP. The learned potential PET-MAD ranked its faces and endings, and with D3 chose the arrangement, and but for magnetic metals and some other magnets set the film's thinning and inner displacements and each slab's far face, which DFT holds as they are. r²SCAN+rVV10 in our DFT code (PAW, 480 eV, dipole correction) relaxed up to 6 Å on each side of the interface, and the same atoms of each slab alone, for up to three pairs of endings. The values are those of the pair with the highest work of separation less the cost of its two cuts, which is the potential's less what the bare slabs gain in DFT.", "check_against_measurements": {"summary": "The works were compared with published values for 30 pairs. The 6 pairs of solid elements, whose values rest on estimated surface energies, were 0.27 J/m² off (root mean square), but the 24 of a metal on a carbide, nitride or boride, mostly measured as liquid drops and then raised by 28% (the median by which the solid metals' calculated surface energies exceed their liquids' measured surface tensions), were 1.3 J/m² too high on average, and their differences hardly beat predicting none (1.15 against 1.26 J/m²). The work functions of 41 faces, nearly all of elements, were 0.31 eV off, and 0.11 eV too low on average. Works between other compounds, and the distance, are unchecked. About a fifth of the library was added after this comparison: most of its magnets, ordered alloys and semimetals, every crystal of over 24 atoms, and those with Pr, Nd or a noble gas.", "properties": {"work of separation": {"bar": "missed, with an error in a change of 1.18 J/m², against a bar of 0.45 and 1.44 for predicting no change", "least_change_taken_as_resolved": "1.45 J/m²"}, "contact potential": {"bar": "missed, with an error in a change of 0.41 eV, against a bar of 0.30 and 0.82 for predicting no change", "least_change_taken_as_resolved": "0.45 eV"}}}, "warnings": ["MoO₂ is taken to have no magnetic order, and so has no spin here, whether or not r²SCAN would give it a moment.", "Nothing tests how far the two crystals would react in time, or whether this interface could be grown. Other faces, endings or oxygen contents can give very different values."], "substrate": {"formula": "TaTe4", "space_group": "P4/mcc", "lattice_lengths_A": [6.552, 6.552, 6.866], "face": "(100)", "cells_in_the_ending": 1, "outer_planes_before_relaxing": "Te₂, Te₂ at 1.2 Å, Ta₂ at 2.1 Å", "on_the_relaxed_bare_face": "each element's outermost atom lies at a depth of 0.0 Å for Te and 2.2 Å for Ta", "bare_work_function_eV": 4.86}, "film": {"formula": "MoO2", "space_group": "P4_2/mnm", "lattice_lengths_A": [4.912, 4.912, 2.706], "face": "(100)", "cells_in_the_ending": 1, "outer_planes_before_relaxing": "O, Mo at 1.1 Å, O at 2.1 Å, O at 2.5 Å", "on_the_relaxed_bare_face": "each element's outermost atom lies at a depth of 0.0 Å for O and 1.3 Å for Mo", "note": "The lattice lengths are the unstrained crystal's, and the bare levels the strained film's.", "bare_work_function_eV": 6.26}, "fit": "10 cells of MoO₂(100) on 3 of TaTe₄(100), with [013] along [011], in 134.9 Å² and 210 atoms; the film is strained by +1.6% and −0.1% in the plane and −1.1% along its normal", "values": {"work_of_separation_J_per_m2": 0.34, "shortest_distance_across_A": 2.87, "contact_potential_eV": 1.4}, "standard_errors": {}, "definitions": {"work_of_separation_J_per_m2": "The energy to part the interface into two relaxed slabs, with the film still strained.", "shortest_distance_across_A": "The shortest distance between an atom of the substrate and one of the film.", "contact_potential_eV": "The film's work function less the substrate's, on the bare faces that join."}, "search": ["the learned potential PET-MAD, with D3's dispersion, relaxed 32 placings, and has a work of separation of 0.24 J/m² for this one", "TaTe₄ ends, before relaxing and in one cell of its face, in Te₂, Te₂ at 1.2 Å, Ta₂ at 2.1 Å", "MoO₂ ends, before relaxing and in one cell of its face, in O, Mo at 1.1 Å, O at 2.1 Å, O at 2.5 Å"], "other_endings": [], "bonding": "shortest distance across 2.87 Å (O–Te, the film's atom first); contacts within 1.17 times their covalent radii and 0.7 Å of both atoms' shortest: none", "structure": {"cell_A": [[6.552, 6.866, 0.0], [-13.103, 6.866, 0.0], [0.0, 0.0, 40.32]], "symbols": "Te Te Te Te Ta Ta Te Te Te Te Te Te Te Te Ta Ta Te Te Te Te Te Te Te Te Ta Ta Te Te Te Te Te Te Te Te Ta Ta Te Te Te Te Te Te Te Te Ta Ta Te Te Te Te Te Te Te Te Ta Ta Te Te Te Te O Mo O O Mo O O Mo O O Mo O O Mo O O Mo O O Mo O O Mo O O Mo O O Mo O O Mo O O Mo O O Mo O O Mo O O Mo O O Mo O O Mo O O Mo O O Mo O O Mo O O Mo O O Mo O O Mo O O Mo O O Mo O O Mo O O Mo O O Mo O O Mo O O Mo O O Mo O O Mo O O Mo O O Mo O O Mo O O Mo O O Mo O O Mo O O Mo O O Mo O O Mo O O Mo O O Mo O O Mo O O Mo O O Mo O O Mo O O Mo O O Mo O O Mo O", "substrate_atoms": 60, "positions_from_the_learned_potential_A": [[-0.63, 6.87, 7.41], [-5.93, 10.3, 7.41], [-4.47, 6.87, 8.52], [-2.09, 10.3, 8.52], [-6.55, 12.02, 9.61], [-6.55, 8.59, 9.62], [-2.15, 6.87, 10.49], [-4.4, 10.31, 10.49], [-5.53, 6.87, 11.71], [-1.03, 10.3, 11.72], [-0.99, 6.87, 13.8], [-5.57, 10.31, 13.81], [-4.32, 6.77, 14.96], [-2.23, 10.39, 14.97], [-6.43, 12.25, 15.89], [-6.45, 8.38, 15.87], [-2.15, 6.86, 16.87], [-4.4, 10.31, 16.88], [-5.85, 6.87, 18.12], [-0.69, 10.28, 18.12], [-7.18, 6.87, 7.41], [0.63, 3.44, 7.41], [-11.02, 6.87, 8.52], [-8.64, 10.3, 8.52], [-0.0, 5.16, 9.61], [-0.0, 1.72, 9.62], [-8.71, 6.87, 10.49], [2.15, 3.44, 10.49], [-12.08, 6.87, 11.71], [-7.58, 10.3, 11.72], [-7.51, 6.86, 13.78], [0.98, 3.42, 13.8], [-10.84, 7.0, 15.06], [-8.59, 10.33, 15.31], [-0.13, 4.95, 15.87], [-0.01, 1.73, 15.97], [-8.58, 6.85, 17.07], [1.88, 3.43, 17.23], [-12.39, 6.86, 18.19], [-7.45, 10.29, 17.82], [5.92, 6.87, 7.41], [-5.93, 3.44, 7.41], [2.08, 6.87, 8.52], [-2.09, 3.44, 8.52], [-6.55, 5.16, 9.61], [-0.0, 8.59, 9.62], [4.4, 6.87, 10.49], [-4.4, 3.44, 10.49], [1.02, 6.87, 11.71], [-1.03, 3.44, 11.72], [5.57, 6.89, 13.81], [-5.59, 3.45, 13.78], [2.04, 6.85, 15.31], [-2.27, 3.32, 15.04], [-6.55, 5.15, 15.94], [-0.09, 8.79, 15.87], [4.66, 6.89, 17.26], [-4.51, 3.45, 17.07], [0.91, 6.88, 17.82], [-0.72, 3.48, 18.18], [1.37, 2.62, 32.91], [-10.38, 9.69, 31.57], [0.4, 6.17, 30.7], [2.35, 4.18, 30.36], [0.77, 4.85, 29.18], [1.8, 6.24, 28.18], [1.14, 3.49, 27.89], [-10.37, 9.66, 26.8], [0.36, 6.24, 25.72], [2.33, 4.22, 25.37], [0.64, 4.86, 24.42], [1.84, 6.17, 23.28], [1.09, 3.58, 22.89], [-10.44, 9.63, 22.01], [0.2, 6.92, 20.73], [-1.25, 1.93, 32.91], [0.1, 2.13, 31.57], [-2.22, 5.48, 30.7], [-0.27, 3.49, 30.36], [-1.85, 4.16, 29.18], [-0.82, 5.55, 28.18], [-1.48, 2.8, 27.89], [0.11, 2.11, 26.8], [-2.2, 5.55, 25.72], [-0.25, 3.44, 25.46], [-1.73, 4.2, 24.4], [-0.84, 5.57, 23.21], [-1.46, 2.81, 22.88], [0.2, 2.03, 22.06], [-2.51, 6.42, 20.6], [-9.11, 10.17, 32.91], [-7.76, 10.37, 31.57], [3.02, 6.85, 30.7], [-8.13, 11.73, 30.36], [3.39, 5.53, 29.18], [4.42, 6.93, 28.18], [3.77, 4.17, 27.89], [-7.75, 10.35, 26.8], [3.03, 6.92, 25.71], [-8.12, 11.68, 25.46], [3.5, 5.57, 24.4], [4.39, 6.94, 23.22], [3.79, 4.19, 22.89], [-7.67, 10.27, 22.05], [2.73, 7.8, 20.59], [2.68, 8.11, 32.91], [-2.52, 1.45, 31.57], [-4.84, 4.79, 30.7], [-2.89, 2.81, 30.36], [-4.47, 3.47, 29.18], [-3.44, 4.87, 28.18], [2.45, 8.98, 27.89], [-2.51, 1.43, 26.8], [-4.88, 4.87, 25.72], [-2.91, 2.85, 25.37], [-4.61, 3.48, 24.42], [-3.39, 4.8, 23.3], [-4.17, 2.21, 22.89], [-2.6, 1.39, 22.0], [-5.0, 5.4, 20.83], [-5.18, 6.05, 32.91], [-3.83, 6.25, 31.57], [-6.15, 9.6, 30.7], [-4.2, 7.61, 30.36], [-5.78, 8.28, 29.18], [-4.75, 9.67, 28.18], [-5.41, 6.92, 27.89], [-3.82, 6.23, 26.8], [-6.14, 9.67, 25.71], [-4.18, 7.56, 25.45], [-5.66, 8.31, 24.4], [-4.78, 9.69, 23.21], [-5.38, 6.93, 22.87], [-3.72, 6.15, 22.06], [-6.44, 10.52, 20.58], [0.06, 7.43, 32.91], [1.41, 7.63, 31.57], [-7.46, 4.11, 30.7], [1.04, 8.99, 30.36], [-0.54, 9.65, 29.18], [-6.06, 4.18, 28.18], [-0.17, 8.29, 27.89], [1.42, 7.61, 26.8], [-7.45, 4.17, 25.72], [1.06, 8.94, 25.46], [-0.43, 9.69, 24.4], [-6.1, 4.2, 23.23], [-0.15, 8.31, 22.88], [1.5, 7.54, 22.05], [-7.78, 5.12, 20.61], [-7.8, 5.37, 32.91], [-6.45, 5.57, 31.57], [-8.77, 8.91, 30.7], [-6.82, 6.93, 30.36], [-8.4, 7.59, 29.18], [-7.37, 8.99, 28.18], [-8.03, 6.23, 27.89], [-6.44, 5.55, 26.8], [-8.81, 8.99, 25.72], [-6.84, 6.97, 25.37], [-8.53, 7.6, 24.42], [-7.33, 8.91, 23.28], [-8.09, 6.32, 22.93], [-6.53, 5.51, 22.0], [-8.97, 9.67, 20.76], [-2.56, 6.74, 32.91], [-1.21, 6.94, 31.57], [-3.53, 10.29, 30.7], [-1.58, 8.3, 30.36], [-3.16, 8.96, 29.18], [-2.13, 10.36, 28.18], [-2.79, 7.61, 27.89], [-1.2, 6.92, 26.8], [-3.58, 10.36, 25.72], [-1.6, 8.34, 25.37], [-3.3, 8.97, 24.41], [-2.09, 10.29, 23.29], [-2.84, 7.7, 22.9], [-1.28, 6.89, 22.0], [-3.73, 11.04, 20.76], [-3.87, 11.55, 32.91], [-9.07, 4.88, 31.57], [-11.39, 8.23, 30.7], [-9.44, 6.24, 30.36], [-11.02, 6.9, 29.18], [-9.99, 8.3, 28.18], [-4.1, 12.41, 27.89], [-9.06, 4.86, 26.8], [-11.38, 8.29, 25.72], [-9.43, 6.19, 25.47], [-10.91, 6.94, 24.41], [-10.02, 8.31, 23.23], [-4.08, 12.42, 22.91], [-9.0, 4.79, 22.07], [1.44, 2.27, 20.61], [-6.49, 10.86, 32.91], [-5.14, 11.06, 31.57], [-0.91, 0.67, 30.7], [-5.51, 12.42, 30.36], [-7.09, 13.08, 29.18], [0.49, 0.75, 28.18], [-6.72, 11.72, 27.89], [-5.13, 11.04, 26.8], [-0.95, 0.75, 25.72], [-5.54, 12.46, 25.37], [5.87, 6.23, 24.42], [0.53, 0.68, 23.3], [-6.78, 11.82, 22.88], [-5.22, 11.01, 21.99], [-1.09, 1.37, 20.79]], "relaxed_positions_A": [[-0.63, 6.87, 7.41], [-5.93, 10.3, 7.41], [-4.47, 6.87, 8.52], [-2.09, 10.3, 8.52], [-6.55, 12.02, 9.61], [-6.55, 8.59, 9.62], [-2.15, 6.87, 10.49], [-4.4, 10.31, 10.49], [-5.53, 6.87, 11.71], [-1.03, 10.3, 11.72], [-0.97, 6.87, 13.83], [-5.58, 10.34, 13.84], [-4.3, 6.77, 15.01], [-2.23, 10.43, 15.01], [-6.42, 12.3, 15.94], [-6.45, 8.36, 15.91], [-2.1, 6.88, 16.87], [-4.43, 10.33, 16.87], [-5.85, 6.9, 18.19], [-0.68, 10.3, 18.19], [-7.18, 6.87, 7.41], [0.63, 3.44, 7.41], [-11.02, 6.87, 8.52], [-8.64, 10.3, 8.52], [-0.0, 5.16, 9.61], [-0.0, 1.72, 9.62], [-8.71, 6.87, 10.49], [2.15, 3.44, 10.49], [-12.08, 6.87, 11.71], [-7.58, 10.3, 11.72], [-7.49, 6.85, 13.81], [0.97, 3.4, 13.85], [-10.84, 7.04, 15.11], [-8.55, 10.35, 15.31], [-0.11, 4.92, 15.92], [0.01, 1.74, 16.06], [-8.58, 6.87, 17.12], [1.93, 3.44, 17.3], [-12.42, 6.86, 18.29], [-7.44, 10.31, 17.81], [5.92, 6.87, 7.41], [-5.93, 3.44, 7.41], [2.08, 6.87, 8.52], [-2.09, 3.44, 8.52], [-6.55, 5.16, 9.61], [-0.0, 8.59, 9.62], [4.4, 6.87, 10.49], [-4.4, 3.44, 10.49], [1.02, 6.87, 11.71], [-1.03, 3.44, 11.72], [5.59, 6.94, 13.86], [-5.6, 3.48, 13.81], [2.03, 6.86, 15.3], [-2.25, 3.31, 15.11], [-6.54, 5.17, 16.0], [-0.08, 8.84, 15.91], [4.65, 6.91, 17.33], [-4.51, 3.47, 17.12], [0.94, 6.9, 17.81], [-0.66, 3.51, 18.26], [1.36, 2.59, 32.82], [-10.4, 9.65, 31.48], [0.38, 6.13, 30.61], [2.33, 4.15, 30.27], [0.75, 4.81, 29.09], [1.78, 6.2, 28.08], [1.13, 3.45, 27.8], [-10.39, 9.63, 26.7], [0.35, 6.18, 25.63], [2.32, 4.18, 25.25], [0.61, 4.82, 24.3], [1.79, 6.16, 23.19], [1.05, 3.6, 22.7], [-10.4, 9.67, 21.93], [0.16, 7.01, 20.56], [-1.26, 1.9, 32.82], [0.09, 2.1, 31.48], [-2.24, 5.44, 30.61], [-0.29, 3.46, 30.27], [-1.87, 4.12, 29.09], [-0.84, 5.52, 28.08], [-1.49, 2.76, 27.8], [0.09, 2.08, 26.7], [-2.23, 5.5, 25.64], [-0.27, 3.4, 25.35], [-1.74, 4.19, 24.31], [-0.87, 5.61, 23.14], [-1.5, 2.93, 22.7], [0.11, 2.02, 21.99], [-2.51, 6.3, 20.59], [-9.13, 10.14, 32.82], [-7.78, 10.34, 31.48], [3.0, 6.82, 30.61], [-8.15, 11.7, 30.27], [3.37, 5.5, 29.09], [4.4, 6.89, 28.08], [3.75, 4.14, 27.8], [-7.77, 10.32, 26.7], [3.01, 6.88, 25.63], [-8.15, 11.63, 25.35], [3.49, 5.57, 24.3], [4.37, 6.98, 23.15], [3.75, 4.3, 22.71], [-7.76, 10.27, 21.97], [2.75, 7.71, 20.58], [2.67, 8.08, 32.82], [-2.54, 1.41, 31.48], [-4.86, 4.76, 30.61], [-2.91, 2.77, 30.27], [-4.49, 3.44, 29.09], [-3.46, 4.83, 28.08], [2.44, 8.94, 27.8], [-2.53, 1.39, 26.7], [-4.89, 4.8, 25.64], [-2.92, 2.81, 25.25], [-4.64, 3.44, 24.31], [-3.44, 4.78, 23.23], [-4.21, 2.22, 22.71], [-2.55, 1.43, 21.93], [-5.02, 5.43, 20.67], [-5.2, 6.02, 32.82], [-3.85, 6.22, 31.48], [-6.17, 9.56, 30.61], [-4.22, 7.58, 30.27], [-5.8, 8.24, 29.09], [-4.77, 9.64, 28.08], [-5.42, 6.88, 27.8], [-3.84, 6.2, 26.7], [-6.16, 9.63, 25.63], [-4.21, 7.52, 25.34], [-5.68, 8.32, 24.29], [-4.8, 9.73, 23.13], [-5.41, 7.04, 22.68], [-3.8, 6.12, 21.99], [-6.43, 10.43, 20.56], [0.05, 7.39, 32.82], [1.4, 7.59, 31.48], [-7.48, 4.07, 30.61], [1.02, 8.95, 30.27], [-0.56, 9.62, 29.09], [-6.08, 4.14, 28.08], [-0.18, 8.26, 27.8], [1.4, 7.57, 26.7], [-7.48, 4.13, 25.64], [1.03, 8.89, 25.35], [-0.45, 9.68, 24.31], [-6.12, 4.25, 23.18], [-0.19, 8.42, 22.71], [1.41, 7.53, 21.96], [-7.75, 5.01, 20.6], [-7.82, 5.33, 32.82], [-6.47, 5.53, 31.48], [-8.79, 8.88, 30.61], [-6.84, 6.89, 30.27], [-8.42, 7.56, 29.09], [-7.39, 8.95, 28.08], [-8.05, 6.2, 27.8], [-6.46, 5.51, 26.7], [-8.82, 8.93, 25.64], [-6.85, 6.93, 25.25], [-8.57, 7.56, 24.31], [-7.38, 8.9, 23.2], [-8.14, 6.35, 22.72], [-6.48, 5.54, 21.94], [-9.01, 9.75, 20.59], [-2.57, 6.7, 32.82], [-1.23, 6.91, 31.48], [-3.55, 10.25, 30.61], [-1.6, 8.27, 30.27], [-3.18, 8.93, 29.09], [-2.15, 10.32, 28.08], [-2.8, 7.57, 27.8], [-1.22, 6.88, 26.7], [-3.58, 10.3, 25.63], [-1.62, 8.3, 25.25], [-3.33, 8.94, 24.29], [-2.14, 10.28, 23.2], [-2.87, 7.72, 22.7], [-1.24, 6.93, 21.91], [-3.76, 11.15, 20.58], [-3.89, 11.51, 32.82], [-9.09, 4.85, 31.48], [-11.41, 8.19, 30.61], [-9.46, 6.21, 30.27], [-11.04, 6.87, 29.09], [-10.01, 8.26, 28.08], [-4.11, 12.38, 27.8], [-9.08, 4.82, 26.7], [-11.4, 8.25, 25.64], [-9.45, 6.15, 25.36], [-10.92, 6.94, 24.31], [-10.04, 8.36, 23.16], [-4.13, 12.53, 22.73], [-9.08, 4.79, 21.98], [1.44, 2.15, 20.61], [-6.51, 10.82, 32.82], [-5.16, 11.02, 31.48], [-0.93, 0.64, 30.61], [-5.53, 12.38, 30.27], [-7.11, 13.05, 29.09], [0.47, 0.71, 28.08], [-6.74, 11.69, 27.8], [-5.15, 11.0, 26.7], [-0.96, 0.69, 25.64], [-5.55, 12.42, 25.26], [5.84, 6.19, 24.31], [0.48, 0.66, 23.22], [-6.82, 11.83, 22.71], [-5.17, 11.05, 21.9], [-1.13, 1.45, 20.62]], "largest_force_eV_per_A": 0.075}, "run_times": ["structure search with the learned potential PET-MAD and D3 (210 atoms): 591 s on 16 vCPUs (AMD EPYC).", "r²SCAN+rVV10 relaxation of a slab in our DFT code, 3 runs (60 to 210 atoms): 41 to 1,370 s each on 16 vCPUs (AMD EPYC, Intel Xeon).", "r²SCAN+rVV10 single point of a slab in our DFT code, 3 runs (60 to 210 atoms): 29 to 545 s each on 16 vCPUs (AMD EPYC, Intel Xeon)."]}